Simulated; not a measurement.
{"formula": "Ti3TlC", "space_group": "Pm-3m", "property": "altermagnetism and spin splitting", "method": {"name": "r²SCAN", "program": "dft", "known_error": "Its classing of a given order agreed with a second analysis for all 137 antiferromagnets in our tests, so it is as sure as the calculated order and structure."}, "notes": ["The values leave out spin–orbit coupling."], "caution": "The crystal's structure or ground state is in some doubt; see the notes after the results.", "structure": {"cell": {"a": 4.242}, "sites": [["Ti", "3c", 0, 0.5, 0.5], ["Tl", "1a", 0, 0, 0], ["C", "1b", 0.5, 0.5, 0.5]], "relaxed_in": "r²SCAN", "starting_structure": "a calculated one from the Materials Project"}, "values": {"is_altermagnet": false, "largest_spin_moment_within_a_sphere_μB": 0.27}, "ground_state": {"method": "r²SCAN", "program": "dft", "energy_above_hull_meV_per_atom": 15, "magnetic_order": "antiferromagnetic"}, "notes_on_the_results": {"notes": ["In the calculated order, spins are parallel out to 3.00 Å, and opposed in 1/3 of the Ti–Ti pairs at 4.24 Å and in all at 5.20 Å. The real crystal's pattern can be another.", "It isn't an altermagnet, since a translation takes one spin's atoms to the other's, which makes the two spins' bands the same at every k-point. None of the orders that were searched is one.", "The remaining notes are on the crystal's structure and ground state.", "DFT often gives a metal weak moments that the real one lacks, so this one's may not be real."]}}